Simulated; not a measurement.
{"formula": "Sc2RuGa3", "space_group": "P6_3/mmc", "property": "magnetic ground state among collinear orders", "method": {"name": "r²SCAN", "program": "dft", "known_error": "On metals with no moment on V to Ni or in an f shell in our tests, it told rightly whether a magnet has a net moment or is an antiferromagnet in 4 of 7, gave moments to 7 of 18 that have no magnetic order, and made weak magnets' moments several times too large. Its competing phases and elements may have used any of our builds. Put on one zero, their energies agreed within 0.13 meV per atom in nine of ten, but about one magnetic run in fifty ended in another state."}, "notes": ["The moments are spins alone, and a site's is that within a sphere whose radius is about 0.4 of its atom's shortest bond.", "The polarisation is averaged over about 0.1 eV."], "caution": "Some of these results are doubtful; see the notes after them.", "values": {"magnetic_order": "ferromagnetic", "kind_of_order_is_decided_in_this_method": false, "net_moment_μB_per_formula_unit": 0.49, "magnetisation_T": 0.057, "site_moments_μB": {"Sc": 0.15}, "spin_polarisation_at_fermi_level_percent": 23, "list_of_orders": [{"order": "parallel spins", "energy_meV_per_magnetic_atom": -1.2}, {"order": "no moments", "energy_meV_per_magnetic_atom": 0}]}, "structure": {"cell": {"a": 5.226, "c": 8.439}, "sites": [["Sc", "4f", "1/3", "2/3", 0.0529], ["Ru", "2a", 0, 0, 0], ["Ga", "6h", 0.8328, 0.6656, 0.25]], "relaxed_in": "r²SCAN", "starting_structure": "a calculated one from the Alexandria database"}, "ground_state": {"method": "r²SCAN", "program": "dft", "energy_above_hull_meV_per_atom": 0}, "notes_on_the_results": {"notes": ["By their coarse meshes of k-points, the list's energies can be several meV off.", "The magnetic order is undecided, since the lowest states are too close to rank with confidence. One of them has no moments, and the values are for another. DFT often gives a metal weak moments that the real one lacks, so this one's may not be real.", "No state is clearly lower than this one, of those found from eight collinear starts. The list's distances and energies, per Sc, are from rougher runs with fewer k-points, on the structure relaxed from parallel spins. With the two compared states relaxed and with the full k-points, the best other state lies 0.3 meV per Sc higher. One rougher run, whose opposed spins are slight within the atomic spheres, ended 0.1 meV per Sc above parallel spins, and isn't counted among the other states."]}}